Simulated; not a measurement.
{"step": "HfI4* + SiI3* → HfI3* + SiI4*", "face": "HfSi(210)", "about": "Part of a network of reactions for the thermal atomic layer deposition of HfSi on itself. The slab was cut from the crystal at rev-vdW-DF2's lattice (a = 6.878, b = 3.778, c = 5.234 Å), and is 6.0 Å thick, with its lowest 42% of atoms held and Si outermost. In rev-vdW-DF2 it had the lowest surface energy of 39 endings of 9 low-index faces that aren't polar, each in its smallest cell, at chemical potentials midway between those of the film's equilibria with its two neighbouring solids. In rev-vdW-DF2's tests of this slab with Cl, CO and an adatom, a finer k-mesh than the energies' moved an energy of adsorption by up to 0.004 eV (0.2%), a wider cell (where the site was the same) by 0.009 eV (0.5%), and more held layers by 0.07 eV (4.1%), where the percentages are of those energies' mean size.", "method": "Plane-wave PAW DFT in our DFT code. rev-vdW-DF2 made the structures and vibrations, from starts that learned potentials proposed, and r²SCAN+rVV10, optB88-vdW and RPBE are single points on those structures. optB88-vdW is close kin to rev-vdW-DF2, so their agreement shows little, and RPBE has no dispersion, so it binds large fragments too weakly. A star marks what is adsorbed. Each fragment is alone in its cell on a clean face, where a film that grows is crowded and rough. Energies are electronic, with no zero-point energy unless they say so. The slab is Hf48Si48, with its lowest 40 atoms held, in a cell of 2.14 nm² by 25 Å, with a dipole correction. Its k-mesh is 2×2 shifted for structures and 2×2 shifted for energies, which are extrapolated from a Gaussian smearing of 0.2 eV. Each energy had a search for lower electronic states. rev-vdW-DF2's also tested for a magnet, and the other methods have spin only where it found one. Wavenumbers are with the slab held still, so by the reduced mass the stretch of a bond to one of its atoms is too low, by up to about half where that atom is much the lighter. Reactants and products are each at their lowest found, and apart, from runs that aren't among those timed here. For a metal complex that any cycle doses, a whole silane, H2, O2, O3 and N2O, that is only among the forms in which it lands from the gas. Atoms count as bonded within 1.22 times the sum of their covalent radii plus 0.1 Å, and hollows of different stacking aren't told apart.", "search": "The learned potential PET-MAD began 18 scans and 40 guesses with the bonds half made, and refined the lowest, which it also tried at 24 other places. Another learned potential climbed from 32 copies of the lowest tops. DFT tried 1 of the lowest paths, and a lower one may exist. Moves between sites and conformers are taken to be faster than the step. One calculator jumped between all these structures, which is the likely cause of any warning on its trajectory's energy.", "known_errors": ["Against 15 barriers of small molecules on Ru, Rh, Ir and NiAl, derived from measurements (three are those of functionals that match molecular beams, one of them RPBE), the mean absolute error was 0.41 eV (46% of the mean size) in rev-vdW-DF2, 0.50 (55%) in r²SCAN+rVV10, 0.35 (39%) in optB88-vdW and 0.16 (18%) in RPBE. On average rev-vdW-DF2 put the 7 from the gas 0.56 eV (77%) too low, the 5 splittings on the surface 0.29 eV (31%) too low and the 3 recombinations 0.28 eV (22%) too high. In rev-vdW-DF2, 29 differences between them of over 0.2 eV (0.87 on average) were 58% off, and 86% had the right sign. So rev-vdW-DF2 missed our pass mark (0.2 eV and 25%, with differences under 50% off and 85% right in sign). RPBE met it. Trends between faces are barely tested. No measured case had a halogen, a precursor or a large ligand, or was on Mo or a silicide.", "In all 26 whole reactions that were checked against tabulated enthalpies (of metal halides, carbonyls and RuO₄), all four methods put the way from the gaseous precursor to the film too far uphill, by a mean 1.6 to 1.9 eV a molecule (47% to 57% of the mean size). Their spread doesn't show this error, and how it's shared among the steps is unknown.", "A random 162 steps were searched again on PET-MAD alone, about three times as hard and from another seed. In rev-vdW-DF2 its top was over 0.1 eV lower (about 14% of a typical barrier) in 24, and that much higher in 11. Only 10 of the lower ones were converged saddles that lead to the products, and those were at most 0.5 eV lower.", "As a test of the program alone, VASP made r²SCAN+rVV10 single points on the same structures for 1099 steps of smaller fragments without spin. Its barriers differed from our DFT code's by a mean 0.004 eV (0.6% of their mean size), and by at most 0.03."], "outcome": "The top is a saddle that was converged on DFT's forces, with a negative curvature along its mode. DFT relaxations from its two sides gave the structures before and after it. Those could stop at 0.05 eV/Å, so either may be a shelf and no true minimum.", "top_above_the_reactants_eV": {"rev-vdW-DF2": 1.33, "r²SCAN+rVV10": 1.33, "optB88-vdW": 1.36, "RPBE": 1.21, "range": "0.15 eV, 11% of their mean size (0.03 eV without RPBE)"}, "reaction_energy_eV": {"rev-vdW-DF2": 0.43, "r²SCAN+rVV10": 0.51, "optB88-vdW": 0.57, "RPBE": 0.73, "range": "0.30 eV, 54% of their mean size (0.14 eV without RPBE)", "signs": "agree"}, "rates": {"about": "By transition-state theory, at kT/h over the highest in free energy of the top and the two sides, with no tunnelling, diffusion or count of equivalent paths. Where two fragments meet, a constant is per site, and is to be multiplied by both coverages. The adsorbate's atoms vibrate harmonically on a rigid slab, with imaginary modes and those under 50 cm⁻¹ raised to that, which understates the entropy of what is loosely bound.", "°C": [200, 300, 400], "forward": {"rev-vdW-DF2_zero_point_change_to_the_top_eV": 0.0, "rev-vdW-DF2_prefactor_over_the_top_at_300_°C_per_s": "1.2e+12", "log10_rate_constant_per_s": {"rev-vdW-DF2": [-2.2, 0.3, 2.0], "r²SCAN+rVV10": [-2.1, 0.4, 2.1], "optB88-vdW": [-2.4, 0.1, 1.9], "RPBE": [-0.9, 1.4, 2.9], "range": [1.5, 1.3, 1.0], "range_without_RPBE": [0.3, 0.3, 0.2]}}, "backward": {"rev-vdW-DF2_zero_point_change_to_the_top_eV": 0.01, "rev-vdW-DF2_prefactor_over_the_top_at_300_°C_per_s": "8.2e+11", "log10_rate_constant_per_s": {"rev-vdW-DF2": [2.2, 3.9, 5.1], "r²SCAN+rVV10": [3.2, 4.7, 5.7], "optB88-vdW": [3.5, 5.0, 6.0], "RPBE": [6.7, 7.6, 8.3], "range": [4.5, 3.7, 3.2], "range_without_RPBE": [1.3, 1.1, 0.9]}}}, "in_rev-vdW-DF2": {"apart": {"HfI4*": "Hf to 2 Hf and 2 Si; I to 1 Hf (×3); I to 2 Hf", "SiI3*": "I to 1 Hf (×3); Si to 1 Si", "HfI3*": "Hf to 3 Hf and 2 Si; I to 1 Hf (×3)", "SiI4*": "I to 2 Hf (×3); Si to 1 Si; I to 1 Hf"}, "along_the_path": {"before": {"eV_against_the_top_on_the_structures_mesh": -0.26, "parting_Hf1–I2_Å": 3.02, "forming_I2–Si7_Å": 3.57, "bonded": "Hf to 2 Hf and 2 Si; I to 2 Hf (×2); I to 1 Hf (×4); Si to 1 Si"}, "top": {"eV_against_the_top_on_the_structures_mesh": 0.0, "parting_Hf1–I2_Å": 3.97, "forming_I2–Si7_Å": 3.12, "bonded": "Hf to 3 Hf and 2 Si; I to 1 Hf (×6); Si to 1 Si"}, "after": {"eV_against_the_top_on_the_structures_mesh": -0.11, "parting_Hf1–I2_Å": 4.88, "forming_I2–Si7_Å": 2.81, "bonded": "Hf to 3 Hf and 2 Si; I to 1 Hf (×6); Si to 1 Si"}}, "at_the_top": {"bonds_to_the_slab_Å": {"Hf1–Si(s)": [2.56, 2.85], "Hf1–Hf(s)": [3.17, 3.77, 3.8], "I2–Hf(s)": [2.91], "I3–Hf(s)": [2.99], "I4–Hf(s)": [2.98], "I5–Hf(s)": [3.06], "I6–Hf(s)": [2.87], "Si7–Si(s)": [2.61], "I9–Hf(s)": [3.1]}, "own_bonds_Å": {"Hf1–I3": 2.84, "Hf1–I4": 2.84, "Hf1–I5": 2.87, "I2–Si7": 3.12, "I6–Si7": 2.77, "Si7–I8": 2.58, "Si7–I9": 2.65}, "bader_charge_e": -1.15, "bader_charges_e": {"Hf1": 1.46, "I2": -0.47, "I3": -0.55, "I4": -0.52, "I5": -0.53, "I6": -0.43, "Si7": 0.72, "I8": -0.41, "I9": -0.41}, "work_function_eV": {"clean": 4.4, "with_it": 4.74}, "d_band_centre_of_the_bonded_atoms_when_clean_eV": 1.4, "largest_move_of_a_slab_atom_Å": 0.27, "wavenumbers_cm-1": "33i 16 27 29 32 35 42 48 50 55 62 65 72 75 78 82 83 86 104 106 109 135 143 159 171 255 295", "structure_Å": "Hf1 0.00 0.00 1.76; I2 0.34 -3.92 2.33; I3 2.67 -0.36 2.68; I4 -0.33 2.67 2.67; I5 -2.46 -1.15 2.70; I6 -4.20 -7.64 2.54; Si7 -1.97 -5.99 2.61; I8 -2.12 -5.44 5.12; I9 -0.26 -8.00 2.34; Si(s) 0.94 0.83 -0.80; Hf(s) 0.16 -1.77 -0.87; Hf(s) -0.49 3.14 -0.27; Hf(s) 3.18 -0.48 -0.26; Si(s) -1.45 0.60 -0.26; Hf(s) 0.61 -5.02 -0.35; Hf(s) -3.14 -1.42 -0.27; Hf(s) -3.95 -7.80 -0.31; Si(s) -2.05 -5.90 0.00; Hf(s) -0.59 -8.13 -0.74"}}, "notes": ["Whatever has over nine atoms other than H, or touched its own image, is in a wider cell than the rest. Each energy is taken against its own cell's clean slab."], "doubts": ["Some of these results are doubtful; see the notes after them."], "notes_on_the_results": {"doubts": ["SiI4* has a pose 0.25 eV lower in rev-vdW-DF2 that counts as broken, though its Si–I distance is only 3.21 Å, so its energy depends on where a bond is taken to end."]}, "run_times": ["a search for a fragment's poses with the learned potential PET-MAD (101 atoms): 1,025 s on 16 vCPUs (AMD EPYC).", "a search for a step's saddles with the learned potential PET-MAD (105 atoms): 1,708 s on 16 vCPUs (Intel Xeon).", "rev-vdW-DF2 search for a saddle and its ends in our DFT code, with the learned potential PET-MAD choosing the steps (105 atoms): 3,356 s on 16 vCPUs (Intel Xeon).", "rev-vdW-DF2 relaxation of a slab in our DFT code (96 atoms): 89 s on 16 vCPUs (AMD EPYC).", "rev-vdW-DF2 single point on a slab in our DFT code, with a search for lower electronic states, 3 runs (96 to 105 atoms): 130 to 530 s each on 16 vCPUs (AMD EPYC, Intel Xeon).", "r²SCAN+rVV10 single point on a slab in our DFT code, with a search for lower electronic states, 2 runs (96 to 105 atoms): 327 to 451 s each on 16 vCPUs (Intel Xeon).", "optB88-vdW single point on a slab in our DFT code, with a search for lower electronic states, 2 runs (96 to 105 atoms): 99 to 138 s each on 16 vCPUs (AMD EPYC, Intel Xeon).", "RPBE single point on a slab in our DFT code, with a search for lower electronic states, 2 runs (96 to 105 atoms): 66 to 102 s each on 16 vCPUs (AMD EPYC, Intel Xeon).", "searches for saddles and their ends with a learned potential, and not DFT (105 atoms): 34 s on one shared H100.", "rev-vdW-DF2 force constants of an adsorbate by finite differences in our DFT code, 2 runs (105 atoms): 740 to 2,142 s each on 16 vCPUs (AMD EPYC, Intel Xeon)."]}